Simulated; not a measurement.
{"property": "hyperfine couplings of a paramagnetic defect, as ESR and ENDOR would see them", "host": "silicon", "formula": "Si", "defect": "Cd on a site of Si", "symbol": "Cd_Si", "charge": 0, "spin_S": "1", "method": "Every coupling is calculated by DFT, and not measured, in the plane-wave PAW program VASP 6.6.1 (a patched build), with the tensors as in Szász, Hornos, Marsman and Gali (Phys. Rev. B 88, 075202). Each is under its method's name: the screened hybrid HSE06; DD-PBE0, an unscreened hybrid with a share of 1/ε∞ = 0.089 of exact exchange (with ε∞ from HSE06 in our DFT code); the meta-GGA r²SCAN; or the GGA PBEsol. With less exact exchange a trapped carrier tends to spread further. The cell has 216 sites, on r²SCAN's lattice from our DFT code, with the Γ point alone, a cutoff of 400 eV and the PAW files Cd_GW and Si_GW. The starting structure and the spin came from an earlier search over sites, shapes and spins, in r²SCAN and HSE06 in our DFT code. HSE06 relaxed it at that spin, aiming at forces under 0.05 eV/Å. Each method was then made self-consistent at that one structure and spin, from HSE06's orbitals. To show the one k-point's error, which is probably smaller in the hybrids, PBEsol was also run on a 2×2×2 Monkhorst–Pack mesh. It leaves out the frozen core's polarisation at Cd and Si. No zero-field splitting is given, since this method can't give one for spins on heavier atoms or on separate anions. The calculation is scalar-relativistic, with no spin–orbit coupling, and so has no g shift and no orbital term. It has no vibrations either. Nuclear spins, moments and abundances are from EasySpin's table, after Stone (IAEA INDC(NDS)-0658 and 0650).", "lab_check": "For nuclei other than transition-metal guests' own, the method passed its check against 73 measured couplings of 45 centres: HSE06's median error in a coupling's size was 7%, with 65 within 30%. DD-PBE0's was 7%, r²SCAN's 10% and PBEsol's 19%. HSE06's median error in 16 measured quadrupole couplings' sizes was 8%, and 58 of 71 centres had the point group of their source's model. Signs weren't checked, and many of the measured values were read from abstracts or from others' tables. Another 8 measured centres have no finished calculation.", "known_error": "In tests in HSE06 on a few centres, the largest coupling of the atom with the most spin changed by up to 7% in a cell twice as large (5 centres, in SiC, AlN, Si₃N₄ and HfO₂), by up to 3% with a higher cutoff and finer grids (9 centres), and by under 1% when relaxed further (10). In the first two of those tests, weaker couplings changed by up to 11% and 6%. All of those were at the Γ point. For five more centres in smaller cells of InGaZnO₄, In₂O₃ and ZnO, three of them at a mean-value point, the higher cutoff and finer grids changed none by over 4%. In narrower gaps the spin reaches further, and the errors are larger: for Se⁺ in Si, in PBEsol, 512 sites on a mesh changed the nearest Si's coupling by about 20%, and a weaker one by over a factor of two. Each PAW file was tested on a few small radicals or free ions, against all-electron X2C in PySCF in the same functional, with the coupling's operator by our own code. Each isotope below has VASP's error in a for the worst test with s-like spin, and for the worst with pure p or d spin, whose a comes from polarisation alone, where there was such a test. Those errors are percentages of the all-electron HSE06 value, and a positive one lies on the side away from zero. With p or d spin, much of r²SCAN's and PBEsol's difference from HSE06 in a is this error in the core's treatment, so b and the atoms' spins compare the functionals more fairly. The field gradients weren't tested in that way. Quadrupole couplings of B, Zn, Ga, Ge and In may be somewhat off. Searching 47 defects again, with three times the random moves, found a state that was over 0.1 eV lower at 5 of their 154 stable charges (3%), all in oxides.", "definitions": "Couplings are for H = S·A·I, with the state's whole spin S, and include the sign of the isotope's magnetic moment. The isotropic part a is the contact term. The axial part b is half of the dipolar principal value of largest size, so an axial tensor has a + 2b along its axis and a − b across it. At g = 2, 28.0 MHz splits a line by 1 mT. Vzz is the electric field gradient's principal value of largest size, and η is |Vxx − Vyy|/|Vzz|. In the methods other than HSE06, b and Vzz are from the principal values whose axes lie nearest to HSE06's. An atom's spin is the net spin, in electrons, of all the space that is nearer to it than to any other atom, so a vacancy's is shared among its neighbours. The parts by angular momentum are those within its PAW sphere, which misses much of a diffuse orbital and can take in some of a neighbour's. Places are in Å from the defect's middle. They and the axes are in the Cartesian frame of the primitive cell below. A small v is a vacancy.", "notes": ["Another state, with S = 0, was relaxed too, and in HSE06 lies 0.06 eV above this one, which is too close to tell which is the ground state."], "structure_in_HSE06": {"in_words": "One Cd lies on a 4-fold site of Si, with 4 Si at 2.47 to 2.58 Å.", "atoms_as_element_x_y_z_spin": ["Cd 0.00 0.00 0.00 0.25", "Si 1.42 1.43 -1.43 0.01", "Si 1.38 -1.53 1.54 0.28", "Si -1.54 1.38 1.53 0.28", "Si -1.54 -1.53 -1.39 0.28"]}, "spin_on_all_atoms_by_element": {"HSE06": {"Cd": 0.25, "Si": 1.75}, "DD-PBE0": {"Cd": 0.22, "Si": 1.78}, "r²SCAN": {"Cd": 0.22, "Si": 1.78}, "PBEsol": {"Cd": 0.19, "Si": 1.81}, "PBEsol on the mesh": {"Cd": 0.21, "Si": 1.79}}, "isotopes": {"¹¹¹Cd": {"I": "1/2", "γ/2π_MHz/T": -9.069, "natural_abundance_percent": 12.8, "tests_on_radicals": {"with s-like spin": {"all_electron_a_in_HSE06_MHz": -3658, "VASP's_error_percent": {"HSE06": -2, "r²SCAN": -4, "PBEsol": 2}}, "VASP's_error_in_b_in_HSE06_percent": 3}}, "²⁹Si": {"I": "1/2", "γ/2π_MHz/T": -8.465, "natural_abundance_percent": 4.6832, "tests_on_radicals": {"with s-like spin": {"all_electron_a_in_HSE06_MHz": -416, "VASP's_error_percent": {"HSE06": 1, "r²SCAN": -5, "PBEsol": 2}}, "with pure p spin": {"all_electron_a_in_HSE06_MHz": -145, "VASP's_error_percent": {"HSE06": 3, "r²SCAN": -15, "PBEsol": 8}}, "VASP's_error_in_b_in_HSE06_percent": -1}}}, "about_the_shells": "No symmetry was imposed on the runs. The approximate point group has those of the crystal's operations that keep the nearby atoms within 0.07 Å (0.2 Å in a flexible network, if its bonds match), and the main spins and their couplings within 15%, in HSE06 or on a mesh if one was run. Spins and tensors are averaged over it, since the supercell and its k-point often have less symmetry than the defect. Where they split like nuclei by more than that, the group found is too low. A shell is the nuclei of one element that lie about as far from the defect's middle and whose principal values match within about 5% of the largest, by symmetry or by chance. Its values are their mean, and its place, neighbours and axis are those of one of them. Only the defect's own atoms, those with the most spin and the most strongly coupled are given, and none that lies nearly as close to the defect's image in the next cell. The values are for one frozen structure, whose spin can be gathered on fewer atoms than ESR finds. A real centre that hops or tunnels between like distortions shows their average, and one on another of the host's sites may differ.", "approximate_point_group": "C3v", "shells": [{"nucleus": "¹¹¹Cd", "count": 1, "role": "the defect's own", "place_Å": "0.00 0.00 0.00", "from_the_nearest_atom_with_the_most_spin_Å": 2.57, "neighbours": "4 Si at 2.47 to 2.58 Å", "spin_on_each_atom": {"HSE06": 0.246, "DD-PBE0": 0.22, "r²SCAN": 0.216, "PBEsol": 0.189, "PBEsol on the mesh": 0.207}, "spin_in_its_sphere_in_HSE06": {"s": -0.008, "p": 0.14, "d": 0.026, "f": 0.002}, "isotropic_a_MHz": {"HSE06": 163, "DD-PBE0": 114, "r²SCAN": 136, "PBEsol": 49.7, "PBEsol on the mesh": 54.8}, "axial_b_MHz": {"PBEsol": 27.0, "PBEsol on the mesh": 12.4}, "principal_values_in_HSE06_MHz": [237, 127, 127], "axis_of_b_in_HSE06": "0.58 0.58 -0.58"}, {"nucleus": "²⁹Si", "count": 3, "role": "the one with the most spin in HSE06", "place_Å": "1.38 -1.53 1.54", "neighbours": "3 Si at 2.31 to 2.34 Å and 1 Cd at 2.57 Å", "spin_on_each_atom": {"HSE06": 0.282, "DD-PBE0": 0.247, "r²SCAN": 0.253, "PBEsol": 0.204, "PBEsol on the mesh": 0.188}, "spin_in_its_sphere_in_HSE06": {"s": 0.011, "p": 0.111, "d": 0.002}, "isotropic_a_MHz": {"HSE06": -37.8, "DD-PBE0": -30.3, "r²SCAN": -40.2, "PBEsol": -26.9, "PBEsol on the mesh": -23.5}, "axial_b_MHz": {"HSE06": -17.6, "DD-PBE0": -15.2, "r²SCAN": -15.6, "PBEsol": -12.2, "PBEsol on the mesh": -11.0}, "principal_values_in_HSE06_MHz": [-73.1, -20.6, -19.7], "axis_of_b_in_HSE06": "0.63 -0.55 0.55"}, {"nucleus": "²⁹Si", "count": 6, "place_Å": "4.05 -4.14 1.40", "from_the_nearest_atom_with_the_most_spin_Å": 3.73, "neighbours": "4 Si at 2.36 Å", "spin_on_each_atom": {"HSE06": 0.035, "DD-PBE0": 0.034, "r²SCAN": 0.035, "PBEsol": 0.033, "PBEsol on the mesh": 0.028}, "spin_in_its_sphere_in_HSE06": {"s": 0.002, "p": 0.014, "d": 0.001}, "isotropic_a_MHz": {"HSE06": -8.37, "DD-PBE0": -7.44, "r²SCAN": -9.86, "PBEsol": -7.24, "PBEsol on the mesh": -6.82}, "axial_b_MHz": {"HSE06": -2.48, "DD-PBE0": -2.37, "r²SCAN": -2.4, "PBEsol": -2.14, "PBEsol on the mesh": -1.83}, "principal_values_in_HSE06_MHz": [-13.3, -6.01, -5.77], "axis_of_b_in_HSE06": "0.63 -0.61 0.49"}, {"nucleus": "²⁹Si", "count": 1, "caution": "Some of these results are doubtful; see the notes after them.", "place_Å": "1.42 1.43 -1.43", "from_the_nearest_atom_with_the_most_spin_Å": 4.18, "neighbours": "3 Si at 2.33 Å and 1 Cd at 2.47 Å", "spin_on_each_atom": {"HSE06": 0.007, "DD-PBE0": 0.012, "r²SCAN": 0.009, "PBEsol": 0.017, "PBEsol on the mesh": 0.084}, "spin_in_its_sphere_in_HSE06": {"s": -0.002, "d": 0.003}, "isotropic_a_MHz": {"HSE06": 11.1, "DD-PBE0": 8.58, "r²SCAN": 7.59, "PBEsol": 5.93, "PBEsol on the mesh": -5.39}, "axial_b_MHz": {"HSE06": 0.83, "DD-PBE0": 0.8, "r²SCAN": 0.85, "PBEsol": 0.77, "PBEsol on the mesh": -4.27}, "principal_values_in_HSE06_MHz": [12.8, 10.3, 10.3], "axis_of_b_in_HSE06": "0.58 0.58 -0.58", "notes_on_the_results": {"caution": ["Between the one k-point and the mesh, PBEsol differs by over a third in this shell's largest hyperfine coupling, so every method is rough there."]}}, {"nucleus": "²⁹Si", "count": 3, "place_Å": "-4.16 -4.16 -1.31", "from_the_nearest_atom_with_the_most_spin_Å": 3.71, "neighbours": "4 Si at 2.35 to 2.36 Å", "spin_on_each_atom": {"HSE06": 0.023, "DD-PBE0": 0.023, "r²SCAN": 0.024, "PBEsol": 0.022, "PBEsol on the mesh": 0.023}, "spin_in_its_sphere_in_HSE06": {"s": 0.001, "p": 0.01, "d": 0.001}, "isotropic_a_MHz": {"HSE06": -5.54, "DD-PBE0": -5.06, "r²SCAN": -6.74, "PBEsol": -5.0, "PBEsol on the mesh": -4.55}, "axial_b_MHz": {"HSE06": -1.73, "DD-PBE0": -1.7, "r²SCAN": -1.74, "PBEsol": -1.56, "PBEsol on the mesh": -1.58}, "principal_values_in_HSE06_MHz": [-9.01, -3.88, -3.73], "axis_of_b_in_HSE06": "0.58 0.58 0.56"}, {"nucleus": "²⁹Si", "count": 6, "place_Å": "-5.50 5.41 0.04", "from_the_nearest_atom_with_the_most_spin_Å": 5.84, "neighbours": "4 Si at 2.36 Å", "spin_on_each_atom": {"HSE06": 0.015, "DD-PBE0": 0.016, "r²SCAN": 0.016, "PBEsol": 0.016, "PBEsol on the mesh": 0.013}, "spin_in_its_sphere_in_HSE06": {"s": 0.001, "p": 0.006, "d": 0.001}, "isotropic_a_MHz": {"HSE06": -3.02, "DD-PBE0": -2.81, "r²SCAN": -3.95, "PBEsol": -3.09, "PBEsol on the mesh": -3.11}, "axial_b_MHz": {"HSE06": -1.12, "DD-PBE0": -1.16, "r²SCAN": -1.18, "PBEsol": -1.16, "PBEsol on the mesh": -0.8}, "principal_values_in_HSE06_MHz": [-5.27, -1.97, -1.82], "axis_of_b_in_HSE06": "-0.67 0.68 -0.30"}, {"nucleus": "²⁹Si", "count": 3, "place_Å": "-0.06 -2.81 2.81", "from_the_nearest_atom_with_the_most_spin_Å": 2.31, "neighbours": "4 Si at 2.31 to 2.36 Å", "spin_on_each_atom": {"HSE06": 0.009, "DD-PBE0": 0.012, "r²SCAN": 0.009, "PBEsol": 0.014, "PBEsol on the mesh": 0.02}, "spin_in_its_sphere_in_HSE06": {"s": -0.001, "d": 0.003}, "isotropic_a_MHz": {"HSE06": 3.85, "DD-PBE0": 3.04, "r²SCAN": 2.4, "PBEsol": 2.16, "PBEsol on the mesh": 0.72}, "axial_b_MHz": {"HSE06": -0.68, "DD-PBE0": -0.71, "r²SCAN": -0.7, "PBEsol": -0.71, "PBEsol on the mesh": -0.83}, "principal_values_in_HSE06_MHz": [4.94, 4.11, 2.5], "axis_of_b_in_HSE06": "-0.34 0.67 -0.67"}, {"nucleus": "²⁹Si", "count": 3, "place_Å": "-0.01 2.72 -2.72", "from_the_nearest_atom_with_the_most_spin_Å": 4.71, "neighbours": "4 Si at 2.33 to 2.36 Å", "spin_on_each_atom": {"HSE06": 0.013, "DD-PBE0": 0.014, "r²SCAN": 0.015, "PBEsol": 0.015, "PBEsol on the mesh": 0.021}, "spin_in_its_sphere_in_HSE06": {"s": 0.001, "p": 0.007}, "isotropic_a_MHz": {"HSE06": -2.14, "DD-PBE0": -1.82, "r²SCAN": -3.25, "PBEsol": -1.81, "PBEsol on the mesh": -1.64}, "axial_b_MHz": {"HSE06": -1.04, "DD-PBE0": -1.08, "r²SCAN": -1.11, "PBEsol": -1.07, "PBEsol on the mesh": -1.01}, "principal_values_in_HSE06_MHz": [-4.22, -1.14, -1.06], "axis_of_b_in_HSE06": "0.60 -0.56 0.56"}], "agreement_between_methods": {"about": "Each is against HSE06. The overlap is 1 − Σ|s − s′|/Σ(|s| + |s′|) over all atoms, and is 1 where their spins are the same. The counts and the mean are over the shells above that have a principal value of 5 MHz or more in HSE06, and the mean is of the changes' sizes, in the principal value whose axis lies nearest to that of HSE06's largest.", "DD-PBE0": {"overlap_of_the_atoms'_spins": 0.93, "shells_with_the_same_sign_of_a": "6 of 6", "same_strongest_shell": true, "mean_change_in_the_largest_principal_value_percent": 13}, "r²SCAN": {"overlap_of_the_atoms'_spins": 0.93, "shells_with_the_same_sign_of_a": "6 of 6", "same_strongest_shell": true, "mean_change_in_the_largest_principal_value_percent": 15}, "PBEsol": {"overlap_of_the_atoms'_spins": 0.85, "shells_with_the_same_sign_of_a": "6 of 6", "same_strongest_shell": true, "mean_change_in_the_largest_principal_value_percent": 26}}, "host_crystal": {"space_group": "Fd-3m", "primitive_cell_Å": ["0.0000 2.7221 -2.7221", "-2.7221 -2.7221 0.0000", "0.0000 2.7221 2.7221"], "supercell_matrix": [[-3, -6, -3], [-3, 0, 3], [-3, 0, -3]], "nearest_image_Å": 16.3}, "run_times": ["a rough start in PBEsol or PBEsol+U, an HSE06 relaxation, and the couplings in HSE06 and then in the three other methods, and in PBEsol on a mesh, in VASP (216 atoms): 5,009 s on 32 vCPUs (AMD EPYC).", "a rough start in PBEsol or PBEsol+U and an HSE06 relaxation of the other state, in VASP (216 atoms): 14,642 s on 32 vCPUs (AMD EPYC)."]}